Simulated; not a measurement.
{"formula": "Co3P6O20", "space_group": "C222_1", "property": "effective masses", "method": {"name": "r²SCAN+U without spin–orbit coupling or phonons, as the bare bands' conductivity masses, averaged over each edge's carriers at 300 K", "program": "The DFT code and BoltzTraP2 26.3.1"}, "notes": ["A carrier's mass is the harmonic mean over directions.", "The distance to the next band is the least at one k-point, among the states within 0.1 eV of the edge.", "A density-of-states mass is that of one band with both spins which would hold as many carriers.", "The moments are held in their order, which a real crystal may have lost at 300 K. Another order, even of nearly the same energy, can halve or double a heavy mass.", "Values are capped at 50 mₑ. A heavier mass is only rough, and the interpolation's noise can make it far too light.", "These masses can depend strongly on the U, and with the same U two codes differed by a quarter in one of our tests. Real carriers in such a crystal may hop as small polarons, which are left out.", "Coordinates of k are in the reciprocal axes of the conventional cell.", "The remaining notes are on the crystal's structure and ground state.", "In our tests on oxides, the gap in r²SCAN with a U missed measured ones by 0.5 eV on average, and was about as often too wide as too narrow.", "r²SCAN+U can choose the wrong magnetic order, or give one to a crystal that really has none."], "caution": "Some of these results are doubtful; see the notes after them.", "values": {"electron_mass_mₑ": 30, "electron_masses_by_direction_mₑ": {"along c": 14, "along a": "over 50", "along b": "over 50"}, "electron_density_of_states_mass_mₑ": 8.4, "effective_density_of_conduction_states_at_300_K_per_cm3": 6.1e+20, "conduction_bottom_at": "zone-boundary point k = (0, 1, 0)", "distance_to_the_next_conduction_band_of_its_spin_eV": 0.0, "distance_to_the_conduction_bottom_of_the_other_spin_eV": 0.98, "hole_mass_mₑ": 5.7, "hole_masses_by_direction_mₑ": {"along a": 4.2, "along b": 6.8, "along c": 7.0}, "hole_density_of_states_mass_mₑ": 2.8, "effective_density_of_valence_states_at_300_K_per_cm3": 1.2e+20, "valence_top_at": "Γ", "distance_to_the_next_valence_band_of_its_spin_eV": 0.0, "distance_to_the_valence_top_of_the_other_spin_eV": 0.09}, "structure": {"cell": {"a": 10.123, "b": 13.142, "c": 12.239}, "sites": [["Co", "4a", 0.1392, 0, 0], ["Co", "4b", 0, 0.2422, 0.25], ["Co", "4b", 0, 0.7002, 0.25], ["P", "8c", 0.0556, 0.2031, 0.5151], ["P", "8c", 0.2313, 0.1394, 0.683], ["P", "8c", 0.2377, 0.0602, 0.2229], ["O", "8c", 0.0105, 0.2874, 0.5921], ["O", "8c", 0.0318, 0.1095, 0.9731], ["O", "8c", 0.0772, 0.2405, 0.4016], ["O", "8c", 0.1242, 0.3479, 0.2021], ["O", "8c", 0.1295, 0.137, 0.2108], ["O", "8c", 0.1307, 0.4007, 0.7625], ["O", "8c", 0.1387, 0.194, 0.7582], ["O", "8c", 0.1942, 0.0212, 0.6857], ["O", "8c", 0.1992, 0.1673, 0.5595], ["O", "8c", 0.2448, 0.5004, 0.6166]], "relaxed_in": "r²SCAN+U (U = 2.3 eV on Co)", "starting_structure": "a calculated one from the Materials Project"}, "ground_state": {"method": "r²SCAN+U", "program": "dft", "energy_above_hull_meV_per_atom": 88, "magnetic_order": "ferrimagnetic", "kind_of_order_is_decided_in_this_method": false}, "notes_on_the_results": {"notes": ["Electrons, whose edge lies at the zone-boundary point k = (0, 1, 0): 13.9 mₑ along c, 58 along a and 100 along b, with a harmonic mean of 30.3. Their density-of-states mass, that of one band with both spins which would hold as many carriers as all their valleys do, is 8.43 mₑ. At the edge's own wavevector, the next band of its spin lies 0.10 eV higher. Among the states within 0.1 eV of the edge, that vertical distance falls to zero. The other spin's edge lies about 0.98 eV higher.", "The gap of these bands, 0.37 eV, is well under HSE06's, 1.53, but HSE06 can overstate the gaps of such compounds, so either may be the nearer.", "The real crystal may be a metal, without these band edges.", "A check of the slopes at some points suggests that the interpolation makes the electrons about 10% too heavy.", "The remaining notes are on the crystal's structure and ground state.", "Started from a learned potential's guess instead, DFT relaxes the crystal into another form, with space group C222_1 and 13.43 Å³ per atom, which is 7 meV per atom lower, and which the energy above the hull doesn't count.", "The magnetic order is undecided, since the lowest states are too close to rank with confidence."], "on_the_method": {"known_error": "We have no test on magnets or on bands as narrow as its electrons' and holes', whose masses depend strongly on the functional and the U, and whose real carriers often hop as small polarons."}}, "run_times": {"this_property": ["r²SCAN+U single point with band energies, 9 runs (58 atoms, 64 k-points, spin-polarised): from 54 s (bands at 1 k-point) to 5.7 min (bands at 160 k-points) on 16 vCPUs (AMD EPYC), summing to 32 min.", "BoltzTraP2, band interpolation and Boltzmann transport (58 atoms, 22 bands, 159 irreducible k-points): 11 s on 4 vCPUs (AMD EPYC).", "Together these used 8.6 vCPU-hours."]}}